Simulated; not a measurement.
{"series": "A free film of monoclinic (P2₁/c) HfO2 with (-111) faces, at its crystal's own lattice, with 2 × (H2O taken up) on each face of the cell", "what_changes": "the thickness", "about": "These values are gathered from the members' own records, and the series may have further members that aren't given here. A pair of members is compared in the methods that have both. The methods disagree on it if two put it in opposite orders, each by more than any stated margin, and it's otherwise too close to tell if one is within that margin. Signs are counted likewise. A percentage is null where the mean size is within the margin. Agreement between methods doesn't show that they're right.", "quantities": [{"quantity": "the mean surface energy of its two faces, against free H2O at 0 K, in J/m²", "methods_and_checks": ["Single points, in VASP unless another code is named, on r²SCAN+rVV10 structures that the learned potential PET-MAD searched, at 0 K with static nuclei. One-shot HSE06 is HSE06's energy and levels on r²SCAN+rVV10's orbitals, without self-consistency. r²SCAN+rVV10's adsorption energies of water, with no vibrations, against 10 heats measured on oxides' powders: 39% off on average (our mark is 25%), and 10 are too large in size; the changes between them are 59% off (mark 50%), and 26 of 33 go the right way. This missed our marks. r²SCAN+rVV10's adsorption energies of water and ammonia, with no vibrations, against 6 from thermal desorption off single faces of TiO2 and MgO: 24% off on average (our mark is 25%), and 5 are too large in size; the changes between them are 40% off (mark 50%), and 6 of 6 go the right way. This met our marks. r²SCAN+rVV10's surface energies with water, against 7 measured on powders: 62% off on average (our mark is 25%), and 0 are too large in size; the changes between them are 92% off (mark 50%), and 13 of 17 go the right way. This missed our marks. A search with twice the effort, from another seed, found a lower form, by over 0.02 J/m², in 3 of 34 films with an ending or moved ions that keep their phase. The largest gain was 0.09 J/m², or 8% of their mean surface energy. The records give the forms so found, but a film with no such start may have missed as much."], "members": [{"member": "5 layers", "r²SCAN+rVV10": 0.352, "r²SCAN": 0.221, "PBEsol": 0.171, "LDA": 0.118, "one-shot HSE06": 0.226}, {"member": "6 layers", "r²SCAN+rVV10": 0.352, "r²SCAN": 0.221, "PBEsol": 0.17, "LDA": 0.112, "one-shot HSE06": 0.227}], "agreement": {"margin": 0.02, "all methods": {"on_each_member's_sign": {"agree": 2, "disagree": 0}, "on_each_pair's_order": {"agree": 0, "disagree": 0, "too_close_to_tell": 1}}, "r²SCAN against r²SCAN+rVV10": {"on_each_member's_sign": {"agree": 2, "disagree": 0}, "on_each_pair's_order": {"agree": 0, "disagree": 0, "too_close_to_tell": 1}, "mean_difference": -0.131, "mean_absolute_difference_as_percent_of_the_mean_size": 37.2, "mean_absolute_difference_in_changes_between_members_as_percent_of_their_mean_size": null}, "PBEsol against r²SCAN+rVV10": {"on_each_member's_sign": {"agree": 2, "disagree": 0}, "on_each_pair's_order": {"agree": 0, "disagree": 0, "too_close_to_tell": 1}, "mean_difference": -0.181, "mean_absolute_difference_as_percent_of_the_mean_size": 51.6, "mean_absolute_difference_in_changes_between_members_as_percent_of_their_mean_size": null}, "LDA against r²SCAN+rVV10": {"on_each_member's_sign": {"agree": 2, "disagree": 0}, "on_each_pair's_order": {"agree": 0, "disagree": 0, "too_close_to_tell": 1}, "mean_difference": -0.237, "mean_absolute_difference_as_percent_of_the_mean_size": 67.3, "mean_absolute_difference_in_changes_between_members_as_percent_of_their_mean_size": null}, "one-shot HSE06 against r²SCAN+rVV10": {"on_each_member's_sign": {"agree": 2, "disagree": 0}, "on_each_pair's_order": {"agree": 0, "disagree": 0, "too_close_to_tell": 1}, "mean_difference": -0.125, "mean_absolute_difference_as_percent_of_the_mean_size": 35.7, "mean_absolute_difference_in_changes_between_members_as_percent_of_their_mean_size": null}}}, {"quantity": "the film's energy over the compound's usual crystal, against free H2O at 0 K, in meV per cation", "methods_and_checks": ["Single points, in VASP unless another code is named, on r²SCAN+rVV10 structures that the learned potential PET-MAD searched, at 0 K with static nuclei. One-shot HSE06 is HSE06's energy and levels on r²SCAN+rVV10's orbitals, without self-consistency. r²SCAN+rVV10's adsorption energies of water, with no vibrations, against 10 heats measured on oxides' powders: 39% off on average (our mark is 25%), and 10 are too large in size; the changes between them are 59% off (mark 50%), and 26 of 33 go the right way. This missed our marks. r²SCAN+rVV10's adsorption energies of water and ammonia, with no vibrations, against 6 from thermal desorption off single faces of TiO2 and MgO: 24% off on average (our mark is 25%), and 5 are too large in size; the changes between them are 40% off (mark 50%), and 6 of 6 go the right way. This met our marks. r²SCAN+rVV10's surface energies with water, against 7 measured on powders: 62% off on average (our mark is 25%), and 0 are too large in size; the changes between them are 92% off (mark 50%), and 13 of 17 go the right way. This missed our marks. A search with twice the effort, from another seed, found a lower form, by over 0.02 J/m², in 3 of 34 films with an ending or moved ions that keep their phase. The largest gain was 0.09 J/m², or 8% of their mean surface energy. The records give the forms so found, but a film with no such start may have missed as much."], "members": [{"member": "5 layers", "r²SCAN+rVV10": 95.8, "r²SCAN": 60.1, "PBEsol": 46.5, "LDA": 32.0, "one-shot HSE06": 61.4}, {"member": "6 layers", "r²SCAN+rVV10": 79.8, "r²SCAN": 50.2, "PBEsol": 38.5, "LDA": 25.3, "one-shot HSE06": 51.3}], "agreement": {"margin": 3.0, "all methods": {"on_each_member's_sign": {"agree": 2, "disagree": 0}, "on_each_pair's_order": {"agree": 1, "disagree": 0}}, "r²SCAN against r²SCAN+rVV10": {"on_each_member's_sign": {"agree": 2, "disagree": 0}, "on_each_pair's_order": {"agree": 1, "disagree": 0}, "mean_difference": -32.6, "mean_absolute_difference_as_percent_of_the_mean_size": 37.2, "mean_absolute_difference_in_changes_between_members_as_percent_of_their_mean_size": 38.1}, "PBEsol against r²SCAN+rVV10": {"on_each_member's_sign": {"agree": 2, "disagree": 0}, "on_each_pair's_order": {"agree": 1, "disagree": 0}, "mean_difference": -45.3, "mean_absolute_difference_as_percent_of_the_mean_size": 51.6, "mean_absolute_difference_in_changes_between_members_as_percent_of_their_mean_size": 50.0}, "LDA against r²SCAN+rVV10": {"on_each_member's_sign": {"agree": 2, "disagree": 0}, "on_each_pair's_order": {"agree": 1, "disagree": 0}, "mean_difference": -59.1, "mean_absolute_difference_as_percent_of_the_mean_size": 67.4, "mean_absolute_difference_in_changes_between_members_as_percent_of_their_mean_size": 58.1}, "one-shot HSE06 against r²SCAN+rVV10": {"on_each_member's_sign": {"agree": 2, "disagree": 0}, "on_each_pair's_order": {"agree": 1, "disagree": 0}, "mean_difference": -31.4, "mean_absolute_difference_as_percent_of_the_mean_size": 35.8, "mean_absolute_difference_in_changes_between_members_as_percent_of_their_mean_size": 36.9}}}, {"quantity": "the film's gap, in eV", "methods_and_checks": ["Single points, in VASP unless another code is named, on r²SCAN+rVV10 structures that the learned potential PET-MAD searched, at 0 K with static nuclei. One-shot HSE06 is HSE06's energy and levels on r²SCAN+rVV10's orbitals, without self-consistency. The crystals' ionisation energies in HSE06, one-shot or self-consistent, against 9 from photoemission on oxides and GaN: 7% off on average (our mark is 10%), and 3 are too large in size; the changes between them are 71% off (mark 50%), and 24 of 27 go the right way. This missed our marks. A search with twice the effort, from another seed, found a lower form, by over 0.02 J/m², in 3 of 34 films with an ending or moved ions that keep their phase. The largest gain was 0.09 J/m², or 8% of their mean surface energy. The records give the forms so found, but a film with no such start may have missed as much. With hydrogen on the faces, the levels depend on which of several nearly tied arrangements is lowest. In 33 of our first 94 watered films with several forms, those within 0.1 eV of each other differed by over 0.5 eV in the vacuum's step, and by up to 1.9 eV, or 30% of an ionisation energy. One-shot gaps are wider than self-consistent ones by 10% in TiO2, 32% in CeO2, and within 5% of them in our other compounds that had both."], "members": [{"member": "5 layers", "r²SCAN+rVV10": 4.64, "one-shot HSE06": 5.84}, {"member": "6 layers", "r²SCAN+rVV10": 4.61, "one-shot HSE06": 5.81}], "agreement": {"margin": 0.05, "one-shot HSE06 against r²SCAN+rVV10": {"on_each_member's_sign": {"agree": 2, "disagree": 0}, "on_each_pair's_order": {"agree": 0, "disagree": 0, "too_close_to_tell": 1}, "mean_difference": 1.2, "mean_absolute_difference_as_percent_of_the_mean_size": 25.9, "mean_absolute_difference_in_changes_between_members_as_percent_of_their_mean_size": null}}}, {"quantity": "the crystal's ionisation energy through the film's faces, as their mean, in eV", "methods_and_checks": ["Single points, in VASP unless another code is named, on r²SCAN+rVV10 structures that the learned potential PET-MAD searched, at 0 K with static nuclei. One-shot HSE06 is HSE06's energy and levels on r²SCAN+rVV10's orbitals, without self-consistency. The crystals' ionisation energies in HSE06, one-shot or self-consistent, against 9 from photoemission on oxides and GaN: 7% off on average (our mark is 10%), and 3 are too large in size; the changes between them are 71% off (mark 50%), and 24 of 27 go the right way. This missed our marks. A search with twice the effort, from another seed, found a lower form, by over 0.02 J/m², in 3 of 34 films with an ending or moved ions that keep their phase. The largest gain was 0.09 J/m², or 8% of their mean surface energy. The records give the forms so found, but a film with no such start may have missed as much. With hydrogen on the faces, the levels depend on which of several nearly tied arrangements is lowest. In 33 of our first 94 watered films with several forms, those within 0.1 eV of each other differed by over 0.5 eV in the vacuum's step, and by up to 1.9 eV, or 30% of an ionisation energy. One-shot gaps are wider than self-consistent ones by 10% in TiO2, 32% in CeO2, and within 5% of them in our other compounds that had both."], "members": [{"member": "5 layers", "r²SCAN+rVV10": 6.54, "one-shot HSE06": 7.28}, {"member": "6 layers", "r²SCAN+rVV10": 6.51, "one-shot HSE06": 7.24}], "agreement": {"margin": 0.05, "one-shot HSE06 against r²SCAN+rVV10": {"on_each_member's_sign": {"agree": 2, "disagree": 0}, "on_each_pair's_order": {"agree": 0, "disagree": 0, "too_close_to_tell": 1}, "mean_difference": 0.735, "mean_absolute_difference_as_percent_of_the_mean_size": 11.3, "mean_absolute_difference_in_changes_between_members_as_percent_of_their_mean_size": null}}}, {"quantity": "the energy of the change from the bare film, against free H2O at 0 K, in eV for each (H2O taken up)", "methods_and_checks": ["Single points, in VASP unless another code is named, on r²SCAN+rVV10 structures that the learned potential PET-MAD searched, at 0 K with static nuclei. One-shot HSE06 is HSE06's energy and levels on r²SCAN+rVV10's orbitals, without self-consistency. r²SCAN+rVV10's adsorption energies of water, with no vibrations, against 10 heats measured on oxides' powders: 39% off on average (our mark is 25%), and 10 are too large in size; the changes between them are 59% off (mark 50%), and 26 of 33 go the right way. This missed our marks. r²SCAN+rVV10's adsorption energies of water and ammonia, with no vibrations, against 6 from thermal desorption off single faces of TiO2 and MgO: 24% off on average (our mark is 25%), and 5 are too large in size; the changes between them are 40% off (mark 50%), and 6 of 6 go the right way. This met our marks. r²SCAN+rVV10's surface energies with water, against 7 measured on powders: 62% off on average (our mark is 25%), and 0 are too large in size; the changes between them are 92% off (mark 50%), and 13 of 17 go the right way. This missed our marks. A search with twice the effort, from another seed, found a lower form, by over 0.02 J/m², in 3 of 34 films with an ending or moved ions that keep their phase. The largest gain was 0.09 J/m², or 8% of their mean surface energy. The records give the forms so found, but a film with no such start may have missed as much."], "members": [{"member": "5 layers", "r²SCAN+rVV10": -1.567, "r²SCAN": -1.416, "PBEsol": -1.37, "LDA": -1.739, "one-shot HSE06": -1.229}, {"member": "6 layers", "r²SCAN+rVV10": -1.566, "r²SCAN": -1.415, "PBEsol": -1.37, "LDA": -1.744, "one-shot HSE06": -1.228}], "agreement": {"margin": 0.03, "all methods": {"on_each_member's_sign": {"agree": 2, "disagree": 0}, "on_each_pair's_order": {"agree": 0, "disagree": 0, "too_close_to_tell": 1}}, "r²SCAN against r²SCAN+rVV10": {"on_each_member's_sign": {"agree": 2, "disagree": 0}, "on_each_pair's_order": {"agree": 0, "disagree": 0, "too_close_to_tell": 1}, "mean_difference": 0.151, "mean_absolute_difference_as_percent_of_the_mean_size": 9.6, "mean_absolute_difference_in_changes_between_members_as_percent_of_their_mean_size": null}, "PBEsol against r²SCAN+rVV10": {"on_each_member's_sign": {"agree": 2, "disagree": 0}, "on_each_pair's_order": {"agree": 0, "disagree": 0, "too_close_to_tell": 1}, "mean_difference": 0.196, "mean_absolute_difference_as_percent_of_the_mean_size": 12.5, "mean_absolute_difference_in_changes_between_members_as_percent_of_their_mean_size": null}, "LDA against r²SCAN+rVV10": {"on_each_member's_sign": {"agree": 2, "disagree": 0}, "on_each_pair's_order": {"agree": 0, "disagree": 0, "too_close_to_tell": 1}, "mean_difference": -0.175, "mean_absolute_difference_as_percent_of_the_mean_size": 11.2, "mean_absolute_difference_in_changes_between_members_as_percent_of_their_mean_size": null}, "one-shot HSE06 against r²SCAN+rVV10": {"on_each_member's_sign": {"agree": 2, "disagree": 0}, "on_each_pair's_order": {"agree": 0, "disagree": 0, "too_close_to_tell": 1}, "mean_difference": 0.338, "mean_absolute_difference_as_percent_of_the_mean_size": 21.6, "mean_absolute_difference_in_changes_between_members_as_percent_of_their_mean_size": null}}}, {"quantity": "the mean surface stress, in N/m", "methods_and_checks": ["Single points, in VASP unless another code is named, on r²SCAN+rVV10 structures that the learned potential PET-MAD searched, at 0 K with static nuclei. One-shot HSE06 is HSE06's energy and levels on r²SCAN+rVV10's orbitals, without self-consistency. It hasn't been checked against measurements. A search with twice the effort, from another seed, found a lower form, by over 0.02 J/m², in 3 of 34 films with an ending or moved ions that keep their phase. The largest gain was 0.09 J/m², or 8% of their mean surface energy. The records give the forms so found, but a film with no such start may have missed as much."], "members": [{"member": "5 layers", "r²SCAN+rVV10": 2.11}, {"member": "6 layers", "r²SCAN+rVV10": 1.95}]}]}